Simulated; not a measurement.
{"material": "amorphous W₇₀B₁₇Si₁₃", "family": "amorphous metals", "design": {"base": "W", "second": "B", "second_percent": 17, "third": "Si", "third_percent": 13, "fourth": null, "fourth_percent": 0}, "nominal_atomic_percent": {"B": 17.0, "Si": 13.0, "W": 70.0}, "method": "One cell of this glass, which learned potentials quenched from the melt and DFT then relaxed. One cell's values scatter about the glass's. So fast a quench leaves more disorder than a real glass has, and the composition may really crystallise or unmix. VASP then calculated the cells in r²SCAN at one k-point, without spin. A cell counts as relaxed if no force is over 0.15 eV/Å. For the moduli, our DFT code relaxed the atoms of this cell further, to a tolerance of 0.01 eV/Å, in r²SCAN at one k-point, at VASP's volume and with spin treated as in VASP. No atom moved by more than 0.02 Å. Our DFT code then relaxed the atoms again under each of six strains, at ±1%. A cell gives no moduli if an atom then moves by over 0.15 Å. One k-point is coarse for a metal, so a finer mesh could move the moduli either way. The moduli are Voigt's averages, an upper bound. Neighbours are counted within the mean of their solid-angle shells (but within 0.4 Å of the sum of their covalent radii for a pair of B or P with B, Si, P or Ge), and their means are over the atoms. The mean bond length is over all those pairs. The check against measurements used each kind of bond's median instead, and not this mean. The formation energy is from the elements' crystals and molecules, whose runs had their own cutoff and k-meshes, with no correction.", "check_against_measurements": {"summary": "Against measurements on amorphous metals, this method's mean error, and its root-mean-square error in a change, were: density 3% high and 9% (31 cases); Young's modulus 9% low and 17% (58 cases, and 2 with no value). Over amorphous materials of all sorts, they were 1% high and 2% for 50 bond lengths, and 1% high and 13% for 53 coordination numbers. No formation energy or thermal conductivity was compared. Magnetisations were compared almost only for alloys rich in Fe, Co and Ni. The spins start parallel, so a dilute alloy can keep a moment here and really be no ferromagnet, as Co₄₅Y₅₅ did, with 0.12 T. Moduli for which DFT relaxed the atoms under strain, as here, weren't compared with measurements. In those that were, a learned potential proposed how the atoms shift, which relaxes them less fully, and so gives stiffer values. So this record's method is probably further below measured moduli, on average, than that comparison shows.", "properties": {"density": {"bar": "missed, with an error in a change of 9%, against a bar of 5.5% and 80% for predicting no change", "least_change_taken_as_resolved": "10%"}, "Young's modulus": {"bar": "unchecked", "least_change_taken_as_resolved": "22%"}}}, "atoms_in_the_cell": {"B": 16, "Si": 13, "W": 68}, "density_g_per_cm3": 15.717, "youngs_modulus_gpa": 204.307, "mean_coordination": 12.021, "mean_bond_length_angstrom": 2.766, "formation_energy_ev_per_atom": 0.135, "bulk_modulus_gpa": 262.926, "shear_modulus_gpa": 74.538, "failures": [], "structure_from_the_learned_potential": {"cubic_cell_side_angstrom": 11.138, "positions_angstrom": {"B": [[5.753, 8.578, 5.933], [4.605, 7.361, 8.267], [9.08, 1.786, 1.255], [10.547, 5.904, 2.937], [10.053, 5.515, 9.586], [8.739, 8.735, 8.078], [2.693, 6.235, 2.314], [4.297, 7.664, 6.426], [8.774, 2.353, 8.243], [8.71, 10.73, 5.689], [8.705, 5.755, 8.082], [9.812, 2.489, 4.28], [5.795, 0.028, 7.614], [2.823, 4.339, 5.486], [8.687, 6.222, 6.14], [0.939, 9.427, 10.718]], "Si": [[3.598, 0.798, 1.376], [9.326, 8.373, 0.431], [6.407, 5.613, 0.044], [7.151, 10.074, 2.326], [1.234, 5.376, 8.996], [1.069, 2.556, 9.261], [5.997, 5.676, 3.379], [0.679, 9.582, 4.298], [1.913, 3.908, 10.958], [2.746, 0.666, 8.485], [5.749, 2.829, 2.56], [6.272, 2.054, 5.049], [4.357, 3.662, 8.608]], "W": [[1.924, 8.066, 6.197], [3.68, 2.885, 4.025], [1.126, 5.46, 6.404], [6.176, 5.634, 8.613], [6.468, 2.23, 8.115], [10.486, 3.243, 11.05], [8.134, 8.378, 5.914], [4.009, 9.62, 7.745], [0.882, 5.598, 1.151], [6.667, 0.979, 1.015], [10.735, 1.036, 7.972], [7.165, 7.62, 1.405], [3.538, 5.696, 7.327], [8.716, 1.858, 6.073], [5.078, 3.909, 6.17], [0.902, 2.746, 4.948], [3.74, 4.357, 1.716], [2.442, 2.8, 7.099], [10.401, 7.133, 7.733], [7.634, 3.961, 4.183], [10.056, 4.641, 5.129], [3.071, 10.236, 10.458], [9.176, 9.53, 3.757], [6.318, 6.344, 5.911], [8.437, 6.492, 3.554], [10.521, 3.916, 7.883], [10.899, 1.14, 2.515], [9.351, 5.834, 0.766], [5.506, 0.132, 9.777], [10.709, 7.285, 4.86], [4.264, 1.036, 6.178], [10.459, 9.551, 6.623], [3.765, 5.5, 10.336], [3.891, 9.51, 4.92], [1.432, 10.276, 1.622], [10.641, 0.491, 4.999], [7.826, 3.594, 1.318], [2.476, 7.597, 9.071], [9.965, 9.8, 9.599], [2.394, 7.845, 0.556], [2.446, 0.435, 3.7], [7.328, 9.765, 10.767], [0.068, 7.36, 10.319], [4.664, 6.896, 1.672], [9.366, 10.689, 1.221], [1.759, 2.598, 1.938], [8.153, 7.167, 9.722], [5.148, 8.103, 10.346], [2.467, 8.249, 3.23], [3.735, 6.237, 4.487], [5.86, 3.096, 10.598], [6.478, 8.681, 8.092], [8.525, 1.309, 10.249], [1.452, 4.986, 3.655], [6.544, 10.693, 5.578], [0.443, 0.539, 10.691], [6.118, 8.335, 3.771], [4.69, 9.635, 1.478], [3.406, 2.132, 10.421], [10.943, 8.032, 2.255], [8.131, 1.202, 3.379], [1.212, 9.758, 8.481], [10.177, 3.73, 2.517], [8.245, 4.147, 9.683], [8.099, 10.96, 7.951], [7.854, 4.163, 6.875], [5.234, 0.389, 3.364], [1.806, 11.047, 6.242]]}}, "structure_relaxed_by_dft": {"cubic_cell_side_angstrom": 11.127, "positions_angstrom": {"B": [[5.726, 8.574, 5.945], [4.587, 7.435, 8.191], [8.96, 1.827, 1.363], [10.542, 5.876, 2.984], [9.993, 5.529, 9.582], [8.738, 8.719, 8.059], [2.78, 6.174, 2.327], [4.248, 7.644, 6.338], [8.774, 2.363, 8.256], [8.676, 10.784, 5.625], [8.84, 5.703, 8.147], [9.826, 2.513, 4.3], [5.85, 11.121, 7.591], [2.875, 4.348, 5.503], [8.692, 6.226, 6.284], [1.048, 9.378, 10.652]], "Si": [[3.642, 0.812, 1.359], [9.318, 8.365, 0.483], [6.337, 5.579, 0.009], [7.159, 10.051, 2.327], [1.27, 5.447, 8.931], [0.998, 2.491, 9.252], [5.989, 5.645, 3.395], [0.638, 9.629, 4.272], [1.825, 3.928, 10.896], [2.767, 0.681, 8.46], [5.768, 2.785, 2.672], [6.256, 2.06, 5.121], [4.304, 3.672, 8.619]], "W": [[1.877, 8.072, 6.161], [3.698, 2.818, 4.113], [1.121, 5.42, 6.38], [6.109, 5.717, 8.596], [6.454, 2.232, 8.068], [10.437, 3.186, 11.126], [8.122, 8.36, 5.913], [4.052, 9.632, 7.672], [0.929, 5.582, 1.191], [6.693, 0.992, 1.04], [10.728, 0.962, 7.915], [7.145, 7.568, 1.397], [3.514, 5.743, 7.352], [8.724, 1.914, 6.097], [5.085, 3.914, 6.244], [0.939, 2.75, 4.936], [3.787, 4.309, 1.752], [2.455, 2.819, 7.09], [10.409, 7.168, 7.748], [7.644, 3.95, 4.24], [10.059, 4.651, 5.151], [3.131, 10.262, 10.431], [9.153, 9.503, 3.764], [6.347, 6.347, 5.895], [8.438, 6.482, 3.523], [10.562, 3.926, 7.941], [10.875, 1.169, 2.509], [9.363, 5.793, 0.739], [5.522, 0.167, 9.722], [10.685, 7.282, 4.899], [4.236, 0.966, 6.141], [10.43, 9.545, 6.592], [3.74, 5.471, 10.398], [3.864, 9.459, 4.869], [1.439, 10.244, 1.594], [10.616, 0.528, 5.012], [7.718, 3.65, 1.336], [2.502, 7.668, 9.084], [9.947, 9.724, 9.609], [2.414, 7.821, 0.607], [2.416, 0.458, 3.662], [7.333, 9.781, 10.774], [0.061, 7.318, 10.359], [4.69, 6.905, 1.665], [9.376, 10.698, 1.253], [1.75, 2.609, 1.908], [8.119, 7.171, 9.753], [5.113, 8.075, 10.293], [2.308, 8.167, 3.237], [3.731, 6.218, 4.51], [5.809, 3.012, 10.518], [6.509, 8.727, 8.076], [8.575, 1.34, 10.27], [1.462, 4.937, 3.617], [6.537, 10.669, 5.553], [0.463, 0.511, 10.68], [6.102, 8.319, 3.757], [4.771, 9.631, 1.356], [3.273, 2.134, 10.42], [10.939, 7.997, 2.273], [8.11, 1.211, 3.461], [1.204, 9.772, 8.445], [10.116, 3.744, 2.533], [8.182, 4.137, 9.677], [8.16, 10.96, 7.95], [7.865, 4.229, 6.915], [5.24, 0.348, 3.355], [1.821, 11.017, 6.227]]}}, "run_times": ["melt and quench on the learned potential PET-MAD-S 1.6, 6 runs (97 to 103 atoms): 3,797 to 4,619 s each on 4 vCPUs (Intel Xeon).", "tight r²SCAN relaxation in our DFT code, 6 runs (97 to 103 atoms): 22 to 71 s each on 16 vCPUs (AMD EPYC, Intel Xeon).", "r²SCAN relaxations in our DFT code at a strain of each sign, 18 runs (97 to 103 atoms): 33 to 165 s each on 16 vCPUs (AMD EPYC, Intel Xeon)."]}